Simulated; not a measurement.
{"formula": "Sn3As4", "space_group": "P-43m", "property": "electronic permittivity and Born charges", "method": {"name": "HSE06 perturbation theory, with the ions held, on the structure from r²SCAN+rVV10", "program": "dft", "known_error": "In our tests of HSE06 on 19 crystals without moments, the electronic permittivity was typically 2% from the measured one, and at worst 35% too low."}, "notes": ["The indices and the reflectance, at normal incidence, hold well below the gap and above the vibrations, and the polarisability is by Clausius and Mossotti's relation.", "Tensors have x along a and y in the plane of a and b, and a Born tensor is that of the atom at its site's listed position, with a row for each direction of the field.", "The structure's stability wasn't tested in HSE06.", "The values leave out spin–orbit coupling."], "caution": "Some of these results are doubtful; see the notes after them.", "values": {"electronic_permittivity": 14.4, "refractive_index": 3.79, "principal_refractive_indices": [3.792, 3.792, 3.792], "birefringence": 0.0, "reflectance_below_the_gap": 0.339, "electronic_polarisability_Å3_per_formula_unit": 37.6, "electronic_permittivity_tensor": [[14.4, 0, 0], [0, 14.4, 0], [0, 0, 14.4]], "born_charges_e": [{"site": "Sn", "mean": 2.35, "tensor": [[2.63, 0, 0], [0, 2.21, 0], [0, 0, 2.21]]}, {"site": "As", "mean": -1.76, "tensor": [[-1.76, 0.46, 0.46], [0.46, -1.76, 0.46], [0.46, 0.46, -1.76]]}]}, "structure": {"cell": {"a": 5.777}, "sites": [["Sn", "3c", 0, 0.5, 0.5], ["As", "4e", 0.2141, 0.2141, 0.2141]], "relaxed_in": "r²SCAN+rVV10", "starting_structure": "a calculated one from the Materials Project"}, "ground_state": {"method": "r²SCAN+rVV10", "program": "dft", "energy_above_hull_meV_per_atom": 14, "magnetic_order": "none"}, "notes_on_the_results": {"notes": ["Where the gap without exact exchange is narrow or closed, as it is here, HSE06's electronic permittivity can be far off.", "The remaining notes are on the crystal's structure and ground state.", "At its size, the gap in r²SCAN+rVV10 is typically 20 to 40% too narrow, by our tests, and can be under half the real one."]}, "run_times": {"this_property": ["HSE06 single point (7 atoms, 54 k-points): 14 s on 16 vCPUs (AMD EPYC).", "HSE06 DFPT permittivity and Born charges with their ground state (7 atoms, 54 k-points, 768-point non-uniform k-mesh for the field's response in a reduced basis, 2×2×2 k-mesh for the exact exchange in that response): 10 min on 32 vCPUs (Intel Xeon).", "Together these used 5.5 vCPU-hours."]}}